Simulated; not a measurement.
{"material": "amorphous Ge₂₂Te₇₈", "family": "selector and phase-change alloys", "design": {"base": "Te", "second": "Ge", "second_percent": 22, "third": null, "third_percent": 0, "fourth": null, "fourth_percent": 0}, "nominal_atomic_percent": {"Ge": 22.0, "Te": 78.0}, "method": "One cell of this glass, which learned potentials quenched from the melt and DFT then relaxed. One cell's values scatter about the glass's. The melts were cooled under a load, which was chosen to bring six trial glasses near their measured densities. So fast a quench leaves more disorder than a real glass has, and the composition may really crystallise or unmix. VASP then calculated the cells in r²SCAN+rVV10 at one k-point, without spin. A learned potential proposes how the ions follow a strain or a field, and directions in which it slides are pinned. That can leave one cell's modulus a fifth too high. The moduli are Voigt's averages, an upper bound. Neighbours are counted within 0.4 Å of the sum of their covalent radii but not across four-membered rings, and their means are over the atoms. The mean bond length averages each kind of bond's median. The formation energy is from the elements' crystals and molecules, with no correction. The electrons' responses are plain r²SCAN's. The spectrum is of independent electrons on a finer mesh, with the empty bands raised by HSE06's shift. Tauc's line is fitted where α is 100,000 to 400,000 per cm. The index is at 1550 nm, from that spectrum alone. The index leaves out the defects' absorption, below the Tauc gap or under 0.25 eV in r²SCAN. A nearly gapless cell's index can be a fifth from the others'.", "check_against_measurements": {"summary": "Against measurements on chalcogenide films and glasses, this method's mean error, and its root-mean-square error in a change, were: density 3% low and 4% (32 cases, and 1 with no value); Young's modulus 14% low and 20% (32 cases); index 7% high and 11% (18 cases); dielectric constant κ 4% high and 24% (8 cases, and 2 with no value); Tauc gap 22% low and 29% (27 cases). Over amorphous materials of all sorts, they were 1% high and 2% for 50 bond lengths, and 1% high and 13% for 53 coordination numbers. Between like materials the Tauc gap did no better than predicting no change. There were too few cases to judge dielectric constant κ. No formation energy or thermal conductivity was compared.", "properties": {"density": {"bar": "met", "least_change_taken_as_resolved": "10%"}, "Young's modulus": {"bar": "missed, with an error in a change of 20%, against a bar of 13% and 44% for predicting no change", "least_change_taken_as_resolved": "22%"}, "refractive index": {"bar": "missed, with an error in a change of 11%, against a bar of 3.5% and 22% for predicting no change", "least_change_taken_as_resolved": "13%"}, "mean bond length": {"bar": "missed, with an error in a change of 2.7% among films, against a bar of 2% and 22% for predicting no change", "least_change_taken_as_resolved": "4%"}, "mean coordination number": {"bar": "missed, with an error in a change of 13% (15% among films), against a bar of 10% and 69% for predicting no change", "least_change_taken_as_resolved": "17%"}}, "failed": {"Tauc gap, between like materials": "an error in a change of 29%, against a bar of 9% and 24% for predicting no change"}}, "atoms_in_the_cell": {"Ge": 22, "Te": 78}, "density_g_per_cm3": 5.446, "youngs_modulus_gpa": 21.261, "mean_coordination": 2.54, "mean_bond_length_angstrom": 2.717, "formation_energy_ev_per_atom": 0.087, "refractive_index": 4.843, "tauc_gap_ev": 0.523, "bulk_modulus_gpa": 15.49, "shear_modulus_gpa": 8.362, "hse06_gap_between_levels_at_gamma_ev": 0.355, "failures": ["It gave no response to a field. Its gap in r²SCAN is under 0.25 eV, which is too narrow for a finite field."], "structure_from_the_learned_potential": {"cubic_cell_side_angstrom": 15.052, "positions_angstrom": {"Ge": [[9.494, 9.821, 12.249], [2.77, 9.747, 7.49], [14.758, 4.455, 6.246], [11.569, 5.382, 6.686], [3.348, 3.035, 7.83], [1.889, 11.891, 11.061], [3.694, 9.121, 3.899], [2.251, 5.387, 10.461], [1.221, 4.258, 2.443], [12.598, 9.147, 10.178], [5.813, 7.881, 7.521], [9.929, 0.158, 7.05], [13.118, 13.778, 5.835], [4.6, 12.625, 2.093], [2.211, 12.57, 13.564], [1.934, 5.969, 14.132], [13.719, 5.607, 12.009], [5.976, 2.941, 1.14], [12.68, 3.552, 3.064], [1.241, 11.64, 4.698], [0.619, 8.813, 12.139], [4.827, 3.898, 12.578]], "Te": [[10.087, 11.649, 4.127], [9.957, 0.835, 12.548], [10.423, 10.81, 10.049], [13.733, 6.84, 6.429], [6.557, 6.093, 3.187], [5.103, 3.476, 3.537], [7.363, 8.843, 2.26], [12.49, 12.701, 0.802], [4.868, 0.074, 3.098], [9.113, 3.269, 4.441], [8.161, 2.485, 9.747], [7.274, 11.82, 3.476], [8.89, 11.841, 13.795], [4.343, 8.986, 9.47], [14.903, 0.416, 6.669], [13.747, 1.241, 2.45], [1.698, 0.717, 12.267], [4.772, 9.431, 1.42], [10.413, 8.91, 3.945], [13.06, 3.778, 9.998], [4.022, 12.965, 9.748], [8.708, 12.9, 7.316], [1.688, 10.756, 0.335], [11.585, 12.719, 13.246], [7.516, 8.139, 12.104], [3.901, 2.517, 10.447], [9.268, 5.929, 5.661], [7.415, 3.707, 12.781], [1.056, 2.005, 1.14], [2.092, 0.196, 4.964], [11.704, 0.522, 8.875], [12.517, 3.05, 5.751], [1.111, 9.096, 3.787], [6.229, 11.204, 9.868], [7.14, 5.127, 0.378], [11.496, 8.24, 12.98], [7.982, 1.907, 7.002], [10.35, 4.275, 2.132], [6.232, 0.442, 10.18], [1.92, 4.047, 4.956], [12.493, 12.869, 8.234], [14.076, 5.607, 2.42], [9.853, 8.185, 7.673], [9.553, 6.131, 12.744], [3.074, 5.702, 1.393], [5.942, 10.725, 13.843], [1.902, 12.817, 2.254], [10.909, 8.707, 1.193], [13.396, 10.018, 7.565], [11.05, 14.97, 4.708], [7.664, 9.404, 6.526], [4.084, 2.212, 14.495], [4.329, 10.949, 5.731], [6.539, 5.791, 8.956], [0.327, 14.316, 14.172], [3.071, 9.516, 12.611], [14.952, 7.57, 14.334], [8.266, 13.475, 10.039], [4.043, 6.514, 12.63], [14.036, 10.8, 11.844], [13.617, 11.989, 4.088], [0.7, 3.622, 8.574], [0.768, 11.36, 7.986], [1.027, 14.346, 10.055], [4.773, 13.233, 14.463], [7.57, 0.837, 1.32], [0.329, 7.333, 10.018], [12.078, 4.211, 13.787], [9.848, 1.833, 0.205], [10.874, 5.286, 9.219], [4.359, 6.945, 5.344], [6.714, 14.151, 5.044], [13.3, 10.061, 1.017], [3.88, 0.57, 7.024], [0.888, 4.112, 12.569], [2.108, 7.232, 7.139], [5.582, 4.177, 6.952], [12.55, 1.561, 12.968]]}}, "structure_relaxed_by_dft": {"cubic_cell_side_angstrom": 15.214, "positions_angstrom": {"Ge": [[9.506, 9.945, 12.231], [2.84, 9.885, 7.505], [14.91, 4.507, 6.314], [11.676, 5.514, 6.741], [3.363, 3.017, 8.018], [2.173, 12.281, 11.481], [3.627, 9.139, 3.888], [2.173, 5.481, 10.694], [1.244, 4.324, 2.502], [12.704, 9.298, 10.185], [5.943, 7.859, 7.418], [10.137, 0.156, 7.13], [13.346, 13.929, 5.953], [4.573, 12.535, 2.34], [2.568, 12.977, 13.904], [1.811, 6.212, 14.355], [13.715, 5.634, 12.176], [6.091, 2.766, 1.204], [12.895, 3.538, 3.121], [1.147, 11.583, 4.609], [0.45, 8.994, 12.223], [4.817, 4.064, 12.93]], "Te": [[10.129, 11.759, 4.229], [10.302, 0.111, 13.003], [10.52, 11.089, 10.151], [13.871, 6.895, 6.381], [6.548, 5.979, 3.335], [5.17, 3.442, 3.552], [7.482, 9.039, 2.435], [12.426, 13.061, 0.792], [4.94, 15.075, 3.241], [9.352, 3.258, 4.51], [8.201, 2.493, 9.855], [7.457, 12.049, 3.343], [8.752, 11.865, 13.902], [4.5, 9.009, 9.359], [15.05, 0.521, 6.765], [14.095, 1.286, 2.586], [1.677, 0.941, 12.322], [4.851, 9.464, 1.565], [10.482, 9.052, 3.822], [13.138, 3.896, 10.131], [4.114, 13.015, 9.814], [8.907, 13.043, 7.386], [1.693, 11.001, 0.235], [11.745, 12.94, 13.225], [7.499, 8.26, 12.07], [3.92, 2.663, 10.625], [9.415, 5.951, 5.56], [7.5, 3.745, 12.965], [1.143, 2.081, 1.156], [2.085, 0.138, 5.099], [11.922, 0.521, 8.926], [12.619, 3.135, 5.862], [1.064, 9.123, 3.505], [6.334, 11.29, 9.841], [7.223, 4.978, 0.394], [11.43, 8.363, 13.06], [8.187, 1.922, 7.104], [10.497, 4.102, 2.087], [6.245, 0.49, 10.236], [1.912, 4.052, 5.015], [12.75, 12.988, 8.35], [14.212, 5.624, 2.388], [9.878, 8.216, 7.725], [9.442, 6.227, 12.794], [3.087, 5.75, 1.347], [6.106, 10.791, 13.956], [1.904, 12.936, 2.259], [10.964, 8.884, 1.004], [13.764, 10.209, 7.674], [11.258, 15.082, 4.777], [7.74, 9.508, 6.542], [4.284, 2.012, 14.656], [4.31, 11.04, 5.595], [6.73, 5.758, 8.822], [0.586, 14.632, 14.399], [2.942, 9.74, 12.477], [15.074, 7.895, 14.548], [8.27, 13.636, 10.087], [3.818, 6.929, 12.815], [14.161, 11.028, 11.738], [13.736, 12.151, 4.126], [0.74, 3.694, 8.651], [0.946, 11.448, 8.356], [1.028, 14.457, 10.297], [5.152, 13.304, 14.987], [7.791, 0.779, 1.698], [0.11, 7.355, 10.232], [12.009, 4.086, 13.93], [10.069, 1.724, 0.467], [11.03, 5.527, 9.295], [4.271, 6.948, 5.342], [6.792, 14.19, 5.226], [13.26, 10.448, 0.876], [3.912, 0.552, 7.112], [0.834, 4.253, 12.867], [2.039, 7.441, 7.068], [5.556, 4.102, 6.978], [12.726, 1.573, 13.061]]}}, "run_times": ["melt and quench on a learned NEP in LAMMPS, and an anneal on PET-MAD-S 1.6, 6 runs (100 atoms): 692 to 1,194 s each on 4 vCPUs (AMD EPYC, Intel Xeon).", "r²SCAN+rVV10 relaxation in VASP, 6 runs (100 atoms): 1,185 to 2,951 s each on 16 vCPUs (AMD EPYC, Intel Xeon).", "r²SCAN response to a field in VASP, with no result, 3 runs: 76 to 128 s each on 16 vCPUs (Intel Xeon).", "r²SCAN+rVV10 elastic constants in VASP, 6 runs (100 atoms): 833 to 1,439 s each on 16 vCPUs (AMD EPYC, Intel Xeon).", "HSE06 levels in VASP, 4 runs (100 atoms): 172 to 254 s each on 16 vCPUs (AMD EPYC, Intel Xeon).", "r²SCAN optical spectrum in VASP, 4 runs (100 atoms): 440 to 545 s each on 16 vCPUs (AMD EPYC, Intel Xeon).", "r²SCAN response to a field in VASP (100 atoms): 3,956 s on 16 vCPUs (AMD EPYC)."]}